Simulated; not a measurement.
{"formula": "Ta5Mn4Ni", "space_group": "P4/mmm", "property": "magnetic ground state among collinear orders", "method": {"name": "r²SCAN", "program": "dft", "known_error": "On metals of V to Ni other than oxides and halides in our tests, it told rightly whether a magnet has a net moment or is an antiferromagnet in 82 of 96, made strong magnets' net moments 14% too large on average, and gave moments to 13 of 22 that have no magnetic order. Its competing phases and elements may have used any of our builds. Put on one zero, their energies agreed within 0.13 meV per atom in nine of ten, but about one magnetic run in fifty ended in another state."}, "notes": ["The moments are spins alone, and a site's is that within a sphere whose radius is about 0.4 of its atom's shortest bond.", "The values with spin–orbit coupling rest on a further run, with no atom moved and the spins started along c. All the others leave it out.", "Plain r²SCAN's moments in the antiferromagnetic metals that we tested were about right where the measured ones are large, but 1 to 2 μB too high where those are about 2 μB or less. Plain r²SCAN also gives moments, small or large, to many metals that have no magnetic order."], "caution": "Some of these results are doubtful; see the notes after them.", "values": {"magnetic_order": "antiferromagnetic", "kind_of_order_is_decided_in_this_method": true, "net_moment_μB_per_formula_unit": 0.0, "site_moments_μB": {"Ni": [0.57, -0.57]}, "with_spin_orbit": {"sizes_of_spin_moments_μB": {"Ni": 0.55}}, "without_it_on_the_same_k_points": {"sizes_of_spin_moments_μB": {"Ni": 0.56}}, "list_of_orders": [{"order": "the ground state's order (spins opposed in all of the Ni–Ni pairs at 3.05 Å and all at 15.18 Å)", "energy_meV_per_magnetic_atom": -15.1}, {"order": "spins opposed in all of the Ni–Ni pairs at 3.05 Å and none at 15.18 Å", "energy_meV_per_magnetic_atom": -14.4}, {"order": "spins opposed in none of the Ni–Ni pairs at 3.05 Å and all at 15.18 Å", "energy_meV_per_magnetic_atom": -0.2}, {"order": "parallel spins", "energy_meV_per_magnetic_atom": 0}]}, "structure": {"cell": {"a": 3.054, "c": 15.179}, "sites": [["Ta", "1a", 0, 0, 0], ["Ta", "2g", 0, 0, 0.2], ["Ta", "2g", 0, 0, 0.3989], ["Mn", "2h", 0.5, 0.5, 0.1001], ["Mn", "2h", 0.5, 0.5, 0.3012], ["Ni", "1d", 0.5, 0.5, 0.5]], "relaxed_in": "r²SCAN", "starting_structure": "a calculated one from the Alexandria database"}, "ground_state": {"method": "r²SCAN", "program": "dft", "energy_above_hull_meV_per_atom": 60}, "notes_on_the_results": {"notes": ["By their coarse meshes of k-points, the list's energies can be several meV off.", "Spins are opposed in all of the Ni–Ni pairs at 3.05 Å and in none at 4.32 Å. The spins form alternating (111) layers, 2.1 Å apart.", "This is the lowest state found from 20 collinear starts. The list's distances and energies, per Ni, are from rougher runs with fewer k-points, on the structure relaxed from parallel spins. With the full k-points, and relaxed only where that promised a gain, this state lies 14.8 meV per Ni below parallel spins. Relaxing this order promised next to no gain, so its structure is the one to which the parallel start relaxed. The list leaves out further states, from +2.9 up."]}}